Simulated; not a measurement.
{"formula": "PdV2Se6", "space_group": "C2/m", "property": "orbital make-up of the electronic states", "method": {"name": "r²SCAN+rVV10, with Löwdin's projections of the states", "program": "our DFT code", "known_error": "In our tests on 61 crystals, our DFT code and VASP agreed within 0.05 eV on a centre and 1 point on a share nine times in ten, but another choice of orbitals often changes a share by 10 to 60% of itself, and typically moves a centre by 0.1 eV, or by 0.3 for an early metal's d and 0.7 for a metal's p."}, "notes": ["Our DFT code projects the states on free atoms' orbitals, made orthogonal by Löwdin's method, and our own script averages over energy, so counts and shares are approximate.", "A shell's centre is the mean energy of the middle 80% of its filled states, over all its element's atoms, and its marks are the means around their 10% and 90% points. Its count includes its share of the bonds, so a formally empty shell has one too.", "Energies are from the Fermi level, and states are counted down to −12 eV, or −17 for V 3d and Se 4p. A shell may have gaps between its marks, so its centre is a mean and needn't be a level. Weight in a distant band can pull a mark far out, and the centre too.", "Densities of states are of both spins, and are converged to about 5%, except beside narrow peaks and in dips. Those at the Fermi level are averaged over about 0.1 eV, so beside a steep edge they take in its tail.", "The rest of the states lies in shells that aren't named, such as most elements' outer s, or in no orbital, as between the atoms. Most metals' empty p shells aren't projected on, so their neighbours' counts and shares take in part of that weight.", "These states are calculated without spin–orbit coupling, which would split Se 4p."], "structure": {"cell": {"a": 12.412, "b": 3.212, "c": 10.173, "beta": 115.81}, "sites": [["Pd", "2a", 0, 0, 0], ["V", "4i", 0.3235, 0, 0.7085], ["Se", "4i", 0.0094, 0, 0.2457], ["Se", "4i", 0.218, 0, 0.132], ["Se", "4i", 0.3345, 0, 0.4569]], "relaxed_in": "r²SCAN+rVV10", "starting_structure": "a calculated one, made by putting other elements into a structure from the Materials Project or the Crystallography Open Database and relaxing it with the learned potential PET-OMat"}, "values": {"filled_shells": {"Pd 4d": {"electrons_per_atom": 8.9, "centre_eV": -3.3, "lower_mark_eV": -5.3, "upper_mark_eV": -1.5}, "V 3d": {"electrons_per_atom": 3.8, "centre_eV": -2.36, "lower_mark_eV": -6.3, "upper_mark_eV": -0.6}, "Se 4p": {"electrons_per_atom": 4.3, "centre_eV": -3.33, "lower_mark_eV": -5.7, "upper_mark_eV": -1.1}}, "states_at_the_fermi_level_per_eV_per_atom": 0.25, "mean_states_per_eV_per_atom_in_ranges_from_the_fermi_level": {"−1.5 to 0 eV": 0.62, "−0.3 to 0 eV": 0.31, "0 to 0.3 eV": 0.18, "0 to 1.5 eV": 0.62}, "shares_at_the_fermi_level_percent": {"V 3d": 51, "Se 4p": 36, "Pd 4d": 6, "the rest": 6}, "states_at_the_fermi_level_per_eV_per_atom_of_its_element": {"Pd 4d": 0.15, "V 3d": 0.57, "Se 4p": 0.13}}, "ground_state": {"method": "r²SCAN+rVV10", "program": "our DFT code", "energy_above_hull_meV_per_atom": 51, "magnetic_order": "none"}, "notes_on_the_results": {"notes": ["Within 1.5 eV of the Fermi level the density of states, per eV and atom and averaged over about 0.1 eV, is highest (1.18) at +1.35 eV. Within 1.5 eV of the Fermi level it is lowest (0.15) at +0.15 eV."]}, "run_times": {"this_property": ["Our DFT code, r²SCAN+rVV10 single point with density of states (9 atoms, 12×12×12 k-mesh, 22×22×22 k-mesh for the density of states): 3.7 min on 16 vCPUs (Intel Xeon)."]}}